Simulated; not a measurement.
{"formula": "Y2CoNi3Si4", "space_group": "P-4m2", "property": "magnetic ground state among collinear orders", "method": {"name": "r²SCAN", "program": "dft", "known_error": "On metals of V to Ni other than oxides and halides in our tests, it told rightly whether a magnet has a net moment or is an antiferromagnet in 82 of 96, made strong magnets' net moments 14% too large on average, and gave moments to 13 of 22 that have no magnetic order. Its competing phases and elements may have used any of our builds. Put on one zero, their energies agreed within 0.13 meV per atom in nine of ten, but about one magnetic run in fifty ended in another state."}, "notes": ["The moments are spins alone, and a site's is that within a sphere whose radius is about 0.4 of its atom's shortest bond.", "r²SCAN puts the magnetic metals Cr, Fe and Co too low in energy beside many of their compounds, so one that has been made can seem unstable, most of all where that element is among its competing phases.", "Plain r²SCAN's moments in the antiferromagnetic metals that we tested were about right where the measured ones are large, but 1 to 2 μB too high where those are about 2 μB or less. Plain r²SCAN also gives moments, small or large, to many metals that have no magnetic order."], "caution": "Some of these results are doubtful; see the notes after them.", "values": {"magnetic_order": "antiferromagnetic", "kind_of_order_is_decided_in_this_method": false, "net_moment_μB_per_formula_unit": 0.0, "site_moments_μB": {"Co": [1.08, -1.08]}, "list_of_orders": [{"order": "the ground state's order (spins opposed in all of the Co–Co pairs at 3.92 Å and none at 9.51 Å)", "energy_meV_per_magnetic_atom": -8.0}, {"order": "parallel spins", "energy_meV_per_magnetic_atom": 0}, {"order": "spins opposed in all of the Co–Co pairs at 3.92 Å and half at 9.51 Å", "energy_meV_per_magnetic_atom": 0.9}, {"order": "spins opposed in none of the Co–Co pairs at 3.92 Å and all at 9.51 Å", "energy_meV_per_magnetic_atom": 1.8}]}, "structure": {"cell": {"a": 3.922, "c": 9.518}, "sites": [["Y", "2g", 0, 0.5, 0.251], ["Co", "1a", 0, 0, 0], ["Ni", "1b", 0.5, 0.5, 0], ["Ni", "2g", 0, 0.5, 0.6263], ["Si", "1c", 0.5, 0.5, 0.5], ["Si", "1d", 0, 0, 0.5], ["Si", "2g", 0, 0.5, 0.8716]], "relaxed_in": "r²SCAN", "starting_structure": "a calculated one from the Alexandria database"}, "ground_state": {"method": "r²SCAN", "program": "dft", "energy_above_hull_meV_per_atom": 7}, "notes_on_the_results": {"notes": ["By their coarse meshes of k-points, the list's energies can be several meV off.", "The magnetic order is undecided, since the lowest states are too close to rank with confidence. One of them has a net moment of 1.0 μB per formula unit, and the values are for another. Spins are opposed in all of the Co–Co pairs at 3.92 Å and in none at 5.55 Å. The spins form alternating (110) layers, 2.8 Å apart.", "This is the lowest state found from eight collinear starts. The list's distances and energies, per Co, are from rougher runs with fewer k-points, on the structure relaxed from parallel spins. With the two compared states relaxed and with the full k-points, this state lies 3.8 meV per Co below parallel spins. The list leaves out further states, from +7.5 up."]}}